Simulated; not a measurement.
{"formula": "Y2(CN2)3", "space_group": "C2/m", "property": "point defect", "of": {"defect": "Mg on Y's site"}, "method": {"name": "r²SCAN supercell at one k-point, searched from several starting structures in PBEsol, corrected for its size, and set against HSE06's band edges", "program": "VASP 6.6.1, with our DFT code for the band edges and the permittivity, and pydefect 0.10.1 for the correction", "known_error": "Twenty-four acceptors' levels were 0.26 eV from measured ones on average, and mostly too deep, and localised holes were up to 0.8 eV too deep; formation energies were 0.5 eV off for Schottky and Frenkel pairs, nearly all in halides, and a like calculation of neutral oxygen vacancies was 0.8 eV off."}, "notes": ["Charges from +1 to −1 were calculated, in a supercell of 66 atoms whose images lie 10.1 Å apart. There, at one mean-value k-point, away from Γ, VASP relaxed five defect structures with PBEsol, and then, with r²SCAN, the best at each charge that the defect held. A relaxation stops, often at its first step in the second functional, once it is predicted to gain under 4 meV more in the first or 8 meV in the second, and that gain is counted. One that runs out of steps may have up to 50 meV left. The size correction (after Kumagai and Oba) uses a static permittivity of 7.9 to 15.9 by axis.", "The remaining notes are on the crystal's structure and ground state.", "The gap in r²SCAN is typically 20 to 30% too narrow, by our tests."], "caution": "Some of these results are doubtful; see the notes after them.", "values": {"host_band_gap_eV": 3.57, "stable_charges": [0, -1], "further_charges_may_be_stable": true, "transition_levels": [{"charges": "0/-1", "above_valence_band_eV": 1.04, "below_conduction_band_eV": 2.53, "kind": "hole localised at the defect"}], "formation_energy_with_fermi_level_at_valence_band_top_eV": {"0": 2.79, "-1": 3.83}, "formation_energy_with_fermi_level_in_mid_gap_eV": 2.04, "growth_for_these_energies": {"chemical_potentials_from_elements_at_0_K_eV": {"Mg": -1.79, "Y": -3.31}, "in_equilibrium_with": ["elemental C", "solid YN from the Materials Project", "solid MgCN₂ from the Materials Project"]}, "unpaired_electrons": {"0": 1, "-1": 0}, "capture_of_a_carrier": {"charge_before": 0, "captures": "electron", "zero_phonon_line_eV": 2.53, "relaxation_energy_eV": 0.69, "mean_phonon_energy_meV": 48, "huang_rhys_factor": 14.4, "classical_barrier_to_nonradiative_capture_eV": 1.22, "emission_peak_if_radiative_eV": 1.84, "emission_width_at_300_K_eV": 0.5}}, "structure": {"cell": {"a": 14.299, "b": 3.779, "c": 5.22, "beta": 95.95}, "sites": [["Y", "4i", 0.1342, 0, 0.5704], ["C", "2a", 0, 0, 0], ["C", "4i", 0.3284, 0, 0.9057], ["N", "4i", 0.0118, 0, 0.2354], ["N", "4i", 0.31, 0, 0.6682], ["N", "4i", 0.3434, 0, 0.1377]], "relaxed_in": "r²SCAN", "starting_structure": "a calculated one from the Materials Cloud three-dimensional crystals database, as copied in the data set Massive Atomic Diversity"}, "ground_state": {"method": "r²SCAN", "program": "our DFT code", "energy_above_hull_meV_per_atom": 0, "magnetic_order": "none"}, "notes_on_the_results": {"notes": ["Aligned by the mean electrostatic potential, HSE06's valence-band top lies 0.47 eV below r²SCAN's, and its conduction-band bottom 0.31 eV above r²SCAN's, whose gap is 2.79 eV with the supercell's settings. Unless it is said below, a deep level stays put while those edges move, so its depth changes by that edge's shift.", "At the level (0/−1) the hole is localised on and around one N (one with 1 C and 2 Y neighbours). Its energy is taken from the orbital that it empties, in the distorted cell with that orbital filled, since r²SCAN would spread it out, and moves with the valence-band top from r²SCAN to HSE06. It isn't known whether the defect can turn positive, since no starting structure put a second hole into the first one's distortion.", "At a charge of −1, it has 7 N at 2.25 to 2.48 Å, where Y had 7 N at 2.34 to 2.51 Å. At a charge of 0 the defect has the localised hole. 38% of its orbital is on one N, with 38% on another N nearby. The first N's bond to C, of 1.24 Å, hardly changes, and its 2 bonds to Y, of 2.34 to 2.42 Å, lengthen by between 0.13 and 0.16 Å. Farther out, one Mg at 4.45 Å moves most, by 0.28 Å.", "By these energies the crystal can't form from N₂ at 1000 K and 1 bar (−1.03 eV for N), so the growth that needs the least of that gas is taken, whether or not it is the best.", "At a charge of 0 the defect can capture an electron from the conduction-band bottom, which frees 2.53 eV. The atoms then move, by 2.9 amu^½ Å in mass-weighted distance, and give 0.69 eV to phonons, so the emission peaks at 1.84 eV. Of that relaxation, 0.31 eV is the correction for the cell's size, mostly for the ions' polarisation beyond it. The motion and its forces are only those within the cell. By the forces that set off that motion, the phonons' mean energy is 48 meV, and so the Huang–Rhys factor is 14. That makes the band 0.43 eV wide at half its height in the cold, and 0.50 eV at 300 K. The two states' parabolas cross 1.2 eV up, which is the classical barrier to capture without light. Any error in HSE06's gap passes into these energies. Stiff modes rule the phonons' mean energy, so the Huang–Rhys factor is a lower bound. In our tests in GaN, this method's emission peaks were 0.15 to 0.9 eV too low.", "By this method a hole also traps itself in the perfect crystal, by 0.38 eV, so no more than the rest of its depth binds it to the defect.", "Only the nearest neighbours are listed, so longer bonds may be left out. HSE06 often makes so wide a gap too narrow, by a few tenths of an eV or, in the widest, by over 2 eV, so levels may lie further from one edge or both than is given, and one just inside the true gap may be missed. The edges' error also passes into the formation energies of charged states, and of those with a shallow or localised carrier."]}, "run_times": {"this_property": ["Our DFT code, r²SCAN single point (11 atoms, 72 k-points): 6 s on 4 vCPUs (Intel Xeon).", "Our DFT code, HSE06 single point with band energies (11 atoms, 72 k-points, bands at 3 k-points): 37 s on 16 vCPUs (AMD EPYC).", "Our DFT code, r²SCAN single point with band energies (11 atoms, 162 k-points, bands at 4 k-points): 8 s on 4 vCPUs (AMD EPYC).", "Our DFT code, r²SCAN DFPT Γ-point phonons, permittivity and Born charges with their ground state (11 atoms, 135 k-points, further k-points of its own for the field's response): 19 s on 16 vCPUs (AMD EPYC).", "pydefect, finite-size charge corrections, 12 runs: 2 to 3 s each on 4 vCPUs (Intel Xeon), summing to 29 s.", "Its runs, timed or not, include those on the perfect crystal, and any on an element, but not those behind its hull of competing phases."]}}